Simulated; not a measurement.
{"material": "amorphous Zn₇₅Sn₂₅ oxide", "family": "amorphous oxide semiconductors", "design": {"base": "Zn", "second": "Sn", "second_percent": 25, "third": null, "third_percent": 0, "fourth": null, "fourth_percent": 0}, "nominal_atomic_percent": {"O": 55.56, "Sn": 11.11, "Zn": 33.33}, "method": "One cell of this glass, which learned potentials quenched from the melt and DFT then relaxed. One cell's values scatter about the glass's. Springs kept the hot anions from pairing. So fast a quench leaves more disorder than a real glass has, and the composition may really crystallise or unmix. VASP then calculated the cells in r²SCAN+rVV10 at one k-point, without spin. A cell counts as relaxed if no force is over 0.15 eV/Å. A learned potential proposes how the ions follow a strain or a field, and directions in which it slides are pinned. That can leave one cell's modulus a fifth too high. The moduli are Voigt's averages, an upper bound. Neighbours are counted within 1.32 times the cation's usual distance to its three nearest anions, and their means are over the cations. The mean bond length averages each kind of bond's median. The formation energy is from the elements' crystals and molecules, whose runs had their own cutoff and k-meshes, with no correction. The electrons' responses are plain r²SCAN's. The spectrum is of independent electrons on a finer mesh, with the empty bands raised by HSE06's shift. Tauc's line is fitted where α is 30,000 to 200,000 per cm, and no gap is given where it ends well below the cells' lowest transitions. The index is at 633 nm, from ε∞ in a finite field, with that spectrum's dispersion.", "check_against_measurements": {"summary": "Against measurements on dense films and bulk glasses of oxides and oxynitrides, this method's mean error, and its root-mean-square error in a change, were: density 1% low and 5% (45 cases); Young's modulus 18% low and 21% (29 cases); index 1% high and 3% (34 cases); dielectric constant κ 3% low and 37% (76 cases); Tauc gap 13% low and 23% (31 cases, and 1 with no value). Over amorphous materials of all sorts, they were 1% high and 2% for 50 bond lengths, and 1% high and 13% for 53 coordination numbers. No formation energy or thermal conductivity was compared.", "properties": {"density": {"bar": "met", "least_change_taken_as_resolved": "12%"}, "Young's modulus": {"bar": "missed, with an error in a change of 21% (23% among films), against a bar of 11% and 64% for predicting no change", "least_change_taken_as_resolved": "26%"}, "refractive index": {"bar": "missed, with an error in a change of 4.1% among films, against a bar of 3.5% and 19% for predicting no change", "least_change_taken_as_resolved": "7%"}, "dielectric constant κ": {"bar": "missed, with an error in a change of 37% (45% among films), against a bar of 15% and 90% for predicting no change", "least_change_taken_as_resolved": "57%"}, "mean bond length": {"bar": "missed, with an error in a change of 2.7% among films, against a bar of 2% and 22% for predicting no change", "least_change_taken_as_resolved": "4%"}, "mean coordination number": {"bar": "missed, with an error in a change of 13% (15% among films), against a bar of 10% and 69% for predicting no change", "least_change_taken_as_resolved": "17%"}}}, "atoms_in_the_cell": {"O": 55, "Sn": 11, "Zn": 33}, "density_g_per_cm3": 5.999, "youngs_modulus_gpa": 105.537, "mean_coordination": 4.705, "mean_bond_length_angstrom": 2.019, "formation_energy_ev_per_atom": -1.621, "bulk_modulus_gpa": 114.037, "shear_modulus_gpa": 39.211, "failures": [], "structure_from_the_learned_potential": {"cubic_cell_side_angstrom": 10.656, "positions_angstrom": {"O": [[5.155, 5.488, 9.705], [8.792, 8.537, 6.973], [2.205, 4.244, 8.634], [4.947, 1.397, 5.727], [9.133, 5.729, 5.477], [6.686, 6.326, 4.038], [6.761, 6.179, 6.939], [2.022, 2.462, 3.348], [3.93, 10.567, 8.48], [5.706, 6.79, 1.429], [2.241, 8.951, 2.974], [7.84, 5.053, 9.573], [7.768, 8.681, 1.584], [1.886, 10.461, 0.911], [1.141, 6.819, 4.918], [7.188, 0.326, 7.76], [10.421, 10.606, 3.31], [4.382, 3.989, 3.976], [2.172, 6.776, 10.408], [9.922, 9.97, 0.445], [0.028, 7.425, 1.832], [7.329, 0.101, 4.449], [0.076, 4.587, 0.161], [3.867, 6.947, 4.806], [0.999, 9.346, 6.095], [1.414, 4.281, 5.807], [9.727, 0.112, 8.495], [3.048, 2.469, 0.509], [0.108, 1.829, 0.484], [4.026, 8.577, 0.312], [7.163, 3.375, 4.612], [4.219, 1.145, 2.83], [8.846, 8.05, 3.976], [6.831, 8.336, 9.508], [7.293, 3.092, 7.266], [5.17, 9.156, 2.835], [5.29, 0.127, 0.561], [7.913, 5.055, 1.922], [9.325, 1.355, 5.837], [1.405, 9.335, 8.789], [8.097, 2.089, 9.792], [9.85, 2.762, 3.245], [1.684, 1.628, 8.883], [0.098, 6.451, 8.129], [6.224, 8.636, 5.739], [4.415, 4.668, 6.622], [3.331, 7.418, 7.661], [7.844, 1.175, 2.191], [1.721, 1.412, 6.085], [0.263, 5.1, 2.843], [3.475, 9.966, 5.319], [3.003, 5.145, 1.755], [10.103, 3.336, 7.894], [5.634, 3.449, 1.611], [5.071, 2.531, 8.861]], "Sn": [[8.698, 1.768, 7.865], [7.75, 7.307, 5.558], [3.649, 3.234, 2.247], [6.039, 8.745, 0.652], [8.297, 1.845, 4.112], [2.395, 8.337, 4.964], [0.49, 9.317, 1.924], [1.211, 5.896, 1.227], [0.62, 0.197, 9.836], [1.342, 2.934, 7.35], [3.671, 10.073, 1.83]], "Zn": [[2.489, 10.471, 7.164], [3.965, 1.306, 9.9], [5.405, 3.247, 5.707], [5.357, 10.122, 4.713], [2.032, 6.262, 8.541], [5.13, 7.264, 3.364], [0.027, 8.466, 7.613], [6.727, 6.503, 8.859], [6.777, 3.397, 9.186], [0.226, 5.832, 6.331], [7.645, 10.006, 6.191], [7.83, 6.924, 2.418], [7.884, 4.516, 6.238], [8.139, 9.481, 8.737], [9.716, 5.014, 9.127], [6.51, 5.035, 0.537], [8.884, 1.167, 0.572], [0.176, 0.235, 5.318], [8.249, 9.763, 3.05], [3.339, 8.753, 9.112], [6.378, 4.516, 3.242], [9.523, 4.103, 1.747], [4.205, 4.247, 8.508], [3.252, 1.34, 4.7], [4.011, 6.384, 0.39], [0.716, 3.72, 4.108], [0.622, 1.576, 2.326], [3.192, 5.078, 5.116], [6.023, 1.534, 1.672], [4.851, 6.738, 6.646], [5.351, 0.974, 7.587], [10.239, 6.706, 3.769], [1.446, 3.16, 10.326]]}}, "structure_relaxed_by_dft": {"cubic_cell_side_angstrom": 10.633, "positions_angstrom": {"O": [[5.131, 5.487, 9.669], [8.763, 8.518, 6.966], [2.192, 4.244, 8.613], [4.937, 1.397, 5.714], [9.126, 5.716, 5.451], [6.689, 6.327, 4.022], [6.758, 6.15, 6.914], [2.029, 2.459, 3.342], [3.926, 10.53, 8.46], [5.695, 6.768, 1.419], [2.24, 8.924, 2.983], [7.816, 5.04, 9.556], [7.762, 8.67, 1.568], [1.879, 10.447, 0.924], [1.154, 6.787, 4.905], [7.172, 0.32, 7.753], [10.403, 10.589, 3.312], [4.383, 3.995, 3.962], [2.155, 6.766, 10.372], [9.9, 9.947, 0.457], [0.015, 7.407, 1.82], [7.305, 0.102, 4.449], [0.073, 4.576, 0.155], [3.865, 6.925, 4.78], [0.996, 9.317, 6.098], [1.411, 4.27, 5.802], [9.712, 0.106, 8.484], [3.036, 2.463, 0.509], [0.101, 1.836, 0.482], [4.002, 8.557, 0.321], [7.146, 3.377, 4.602], [4.225, 1.147, 2.82], [8.846, 8.052, 3.976], [6.812, 8.309, 9.492], [7.276, 3.085, 7.255], [5.17, 9.137, 2.82], [5.282, 0.126, 0.545], [7.913, 5.048, 1.918], [9.31, 1.351, 5.834], [1.401, 9.31, 8.798], [8.073, 2.079, 9.776], [9.834, 2.751, 3.252], [1.692, 1.624, 8.864], [0.081, 6.446, 8.117], [6.191, 8.602, 5.745], [4.406, 4.667, 6.604], [3.294, 7.433, 7.583], [7.832, 1.176, 2.195], [1.719, 1.403, 6.072], [0.273, 5.084, 2.836], [3.464, 9.954, 5.305], [2.997, 5.135, 1.737], [10.081, 3.321, 7.88], [5.627, 3.451, 1.591], [5.046, 2.523, 8.841]], "Sn": [[8.679, 1.759, 7.851], [7.741, 7.294, 5.546], [3.65, 3.23, 2.24], [6.02, 8.722, 0.656], [8.279, 1.843, 4.116], [2.4, 8.31, 4.981], [0.488, 9.292, 1.938], [1.2, 5.884, 1.217], [0.623, 0.204, 9.828], [1.338, 2.923, 7.331], [3.665, 10.056, 1.832]], "Zn": [[2.477, 10.448, 7.154], [3.952, 1.291, 9.883], [5.404, 3.249, 5.705], [5.345, 10.107, 4.705], [2.025, 6.258, 8.501], [5.118, 7.241, 3.346], [0.017, 8.453, 7.618], [6.699, 6.484, 8.826], [6.747, 3.387, 9.175], [0.228, 5.818, 6.325], [7.624, 9.985, 6.181], [7.845, 6.916, 2.405], [7.866, 4.509, 6.219], [8.12, 9.454, 8.729], [9.687, 4.995, 9.103], [6.502, 5.03, 0.532], [8.858, 1.145, 0.573], [0.176, 0.222, 5.306], [8.221, 9.755, 3.039], [3.328, 8.725, 9.096], [6.36, 4.519, 3.23], [9.506, 4.071, 1.742], [4.189, 4.239, 8.482], [3.243, 1.338, 4.687], [3.99, 6.365, 0.384], [0.713, 3.708, 4.11], [0.634, 1.58, 2.317], [3.179, 5.068, 5.103], [6.02, 1.534, 1.654], [4.858, 6.753, 6.602], [5.338, 0.964, 7.571], [10.219, 6.68, 3.77], [1.447, 3.167, 10.298]]}}, "run_times": ["melt and quench on the learned potential PET-MAD-S 1.6 (with VASP's single points, to correct its pressure), 6 runs (99 atoms): 2,104 to 7,574 s each on 16 vCPUs (AMD EPYC, Intel Xeon).", "r²SCAN+rVV10 relaxation in VASP, 6 runs (99 atoms): 977 to 1,461 s each on 16 vCPUs (AMD EPYC, Intel Xeon).", "r²SCAN response to a field in VASP, 4 runs (99 atoms): 1,660 to 6,026 s each on 16 vCPUs (AMD EPYC, Intel Xeon).", "r²SCAN+rVV10 force constants in VASP, 4 runs (99 atoms): 1,465 to 3,195 s each on 16 vCPUs (AMD EPYC).", "r²SCAN+rVV10 elastic constants in VASP, 6 runs (99 atoms): 2,410 to 4,636 s each on 16 vCPUs (AMD EPYC, Intel Xeon).", "HSE06 levels in VASP, 4 runs (99 atoms): 232 to 315 s each on 16 vCPUs (AMD EPYC, Intel Xeon).", "r²SCAN optical spectrum in VASP, 4 runs (99 atoms): 1,533 to 2,670 s each on 16 vCPUs (AMD EPYC).", "r²SCAN response to a field in VASP (again, by damped steps, as the Born charges had missed their sum rule) (99 atoms): 6,487 s on 16 vCPUs (AMD EPYC)."]}